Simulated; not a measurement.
{"formula": "LaTiP2", "space_group": "R-3m", "property": "relaxed structure and formation energy", "method": {"name": "r²SCAN", "program": "dft", "known_error": "On compounds other than oxides and halides in our tests, it missed measured formation enthalpies by 0.06 eV per atom and volumes by 1.6% on average. Its competing phases and elements may have used any of our builds. Put on one zero, their energies agreed within 0.13 meV per atom in nine of ten, but about one magnetic run in fifty ended in another state."}, "notes": ["A learned potential took the relaxation's first steps, and DFT finished it. No distortion of lower symmetry was looked for, except any that an order of spins or orbitals brings, so the crystal may be unstable against one.", "The hull is built from a list of measured and predicted phases of these elements, in the same method. Most of those were relaxed by a learned potential and then loosely by DFT, which in a few left the potential's cell as it was.", "In our tests the cohesive energies of 22 transition metals missed by 0.4 eV per atom on average, and a compound carries its elements' errors in proportion.", "The states at the Fermi level are averaged over about 0.1 eV.", "Our list of phases has no other structure of this formula, so none was compared."], "values": {"formation_energy_eV_per_atom": -1.419, "energy_above_hull_meV_per_atom": 149, "cohesive_energy_eV_per_atom": 5.27, "band_gap_eV": 0.0, "states_at_fermi_level_per_eV_per_atom": 0.56, "unenhanced_sommerfeld_coefficient_mJ_per_K2_per_mol_of_atoms": 1.32, "density_g_per_cm3": 4.99, "volume_Å3_per_atom": 20.7, "magnetic_order": "none", "dimensions_of_bonding": 3, "is_polar": false, "nearest_neighbours_Å": {"Ti–P": 2.58, "La–P": 2.93}, "neighbours": {"La": "6 P at 2.93 Å and 6 La at 3.85 Å [LaP₆ octahedron, angles 82 to 98°]", "Ti": "6 P at 2.58 Å [TiP₆ octahedron, angles 83 to 97°]", "P": "3 Ti at 2.58 Å and 3 La at 2.93 Å"}, "shortest_distances_of_other_pairs_Å": {"Ti–Ti": 3.85, "La–Ti": 3.91}, "lowest_mixture_of_other_formulas": [{"formula": "LaP", "space_group": "Fm-3m", "share_of_atoms": 0.5, "formation_energy_eV_per_atom": -1.823, "structure_is_from": "the Materials Project"}, {"formula": "TiP", "space_group": "P6_3/mmc", "share_of_atoms": 0.5, "formation_energy_eV_per_atom": -1.314, "structure_is_from": "the Materials Project"}], "energy_above_that_mixture_meV_per_atom": 149}, "structure": {"cell": {"a": 3.855, "c": 19.307}, "sites": [["La", "3a", 0, 0, 0], ["Ti", "3b", 0, 0, 0.5], ["P", "6c", 0, 0, 0.2344]], "relaxed_in": "r²SCAN", "before_relaxation": {"source": "a calculated one from the Alexandria database", "space_group": "R-3m", "cell": {"a": 3.851, "c": 19.238}, "sites": [["La", "3a", 0, 0, 0], ["Ti", "3b", 0, 0, 0.5], ["P", "6c", 0, 0, 0.2346]]}}, "notes_on_the_results": {"notes": ["Through its 6 P, La shares edges with 6 La and 6 Ti, and corners with 6 Ti. Through its 6 P, Ti shares edges with 6 La and 6 Ti, and corners with 6 La.", "The formation energy is relative to double hcp La, ω-Ti (lower in r²SCAN than its usual form) and black P (measured enthalpies usually start from red P or else from white P, which lies higher).", "No lower state came from starting with parallel or opposed spins."]}, "run_times": {"relaxation_and_ground_state": ["The learned potential PET-MAD, first guess at the structure, which DFT may not use (4 atoms): 8 s on 4 vCPUs (AMD EPYC).", "r²SCAN single point, 8 runs: from 3 s (4 atoms, 108 k-points, spin-polarised) to 12 s (8 atoms, 200 k-points, spin-polarised, light settings) on 4 vCPUs, summing to 69 s.", "r²SCAN relaxation (4 atoms, 500 k-points, 3 steps): 12 s on 4 vCPUs (Intel Xeon).", "r²SCAN relaxation (4 atoms, 2,916 k-points, 3 steps): 12 s on 16 vCPUs (Intel Xeon).", "r²SCAN single point with band energies (4 atoms, 500 k-points, bands at 300 k-points): 9 s on 4 vCPUs (Intel Xeon).", "Together these used 9.7 vCPU-minutes."]}}